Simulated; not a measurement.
{"material": "amorphous B₅₄C₄₆ at 1.868 g/cm³", "nominal_atomic_percent": {"B": 54.0, "C": 46.0}, "how_its_cells_were_made": "Learned potentials (NEPs) cooled 6 melts of about 100 atoms (starting temperature 2900 to 3400 K) at 6.3 to 7.5 K/ps, at the stated density. Of several coolings of each, the amorphous one of lowest energy was annealed by the learned potential PET-MAD. The amorphous ones were 6 from NEP89. VASP, in r²SCAN+rVV10 without spin, then relaxed each glass's atoms at 0 K. Springs hindered gas molecules from forming while it was hot. The density is an input. So fast a quench leaves far more dangling bonds than a real film has, and the composition may really crystallise or unmix.", "cell": "Number 3 of 6. One cell's values scatter about the glass's.", "atoms_in_the_cell": {"B": 54, "C": 46}, "structure": {"method": "A learned potential's quench, last relaxed in r²SCAN+rVV10 by our DFT code.", "cubic_cell_side_angstrom": 10.033, "positions_angstrom": {"B": [[6.95, 7.72, 7.71], [1.0, 2.41, 7.64], [9.35, 4.08, 9.03], [1.17, 7.71, 2.75], [5.35, 3.34, 5.98], [9.45, 6.04, 1.91], [9.29, 4.45, 3.87], [7.05, 1.32, 4.45], [8.51, 8.41, 1.84], [8.66, 0.95, 4.13], [1.8, 3.56, 9.79], [3.45, 4.04, 2.75], [3.46, 2.01, 8.43], [7.31, 4.97, 5.62], [6.36, 9.98, 1.15], [1.2, 9.8, 1.5], [7.23, 4.98, 2.01], [1.72, 0.36, 8.91], [9.24, 8.51, 7.0], [0.2, 2.99, 3.16], [5.46, 6.21, 9.3], [6.59, 0.31, 2.85], [6.3, 2.59, 2.11], [6.19, 6.3, 2.05], [6.46, 3.77, 9.63], [1.67, 3.6, 2.42], [2.71, 2.2, 5.5], [2.67, 1.99, 0.8], [7.36, 6.38, 3.62], [6.78, 9.82, 8.05], [0.5, 1.86, 9.94], [2.22, 0.76, 6.26], [5.9, 1.18, 0.11], [7.97, 9.16, 3.32], [5.49, 9.1, 2.43], [0.55, 8.34, 0.81], [6.21, 8.14, 1.17], [2.43, 5.25, 1.73], [8.0, 0.03, 1.81], [2.32, 5.06, 3.54], [8.25, 2.95, 0.27], [3.63, 7.26, 2.55], [1.04, 4.05, 4.08], [4.44, 3.88, 0.26], [6.16, 6.94, 6.43], [0.58, 9.47, 4.44], [5.75, 5.03, 7.77], [7.86, 3.42, 7.36], [7.55, 7.73, 5.96], [9.54, 6.96, 9.01], [4.56, 1.86, 3.93], [6.88, 7.81, 2.8], [5.17, 1.42, 6.34], [7.71, 8.81, 9.04]], "C": [[9.01, 1.21, 1.81], [9.05, 3.46, 6.28], [8.3, 9.08, 5.87], [9.21, 1.89, 0.59], [1.34, 3.05, 5.29], [0.6, 3.12, 8.92], [4.79, 1.43, 7.82], [5.78, 6.68, 7.84], [6.05, 1.82, 3.38], [1.1, 9.01, 8.44], [8.45, 5.4, 2.93], [0.16, 5.23, 0.81], [8.53, 7.77, 8.17], [8.62, 4.28, 5.23], [0.37, 2.89, 6.31], [9.62, 5.53, 9.59], [9.41, 1.74, 3.03], [4.59, 6.28, 1.72], [6.48, 0.84, 5.79], [3.0, 9.8, 3.03], [2.18, 1.35, 7.75], [5.42, 6.92, 0.64], [6.45, 4.13, 6.63], [5.73, 0.82, 8.66], [1.66, 0.84, 0.43], [7.2, 9.98, 6.56], [4.28, 2.51, 5.36], [3.33, 1.25, 3.15], [7.01, 6.46, 5.2], [4.0, 4.88, 1.47], [2.26, 6.55, 2.81], [0.7, 8.93, 7.0], [1.32, 4.41, 0.98], [7.58, 8.88, 0.59], [5.74, 2.75, 0.67], [1.27, 9.59, 5.92], [9.84, 7.54, 1.92], [2.93, 2.41, 2.35], [7.84, 3.45, 8.86], [9.01, 9.49, 4.55], [1.51, 9.37, 3.06], [0.63, 8.05, 9.32], [3.25, 2.93, 9.71], [3.99, 8.81, 2.76], [5.32, 4.7, 9.16], [7.16, 3.57, 1.28]]}}, "density": {"method": "It's an input.", "g_per_cm3": 1.87}, "pressure": {"method": "The static pressure at that density, in r²SCAN+rVV10 by our DFT code.", "known_error": "It was within 1.5 GPa of VASP's in 19 films. It depends on the quench, and isn't a prediction of a deposited film's stress.", "gpa": -4.6}, "thermal_conductivity": {"method": "Calculated by the harmonic theory of Allen and Feldman, in r²SCAN+rVV10 without spin, by our plane-wave PAW DFT code. That relaxed the cell's atoms again at its volume, to 0.003 eV/Å, and found its force constants by perturbation theory, at 500 eV and the k-point (¼, ¼, ¼). They were interpolated to 4×4×4 wavevectors. The long-ranged forces of the Born charges are left out in this cell, where the filled and empty levels at that k-point, which may be a defect's, lie within 0.5 eV, and the levels there are smeared by 0.05 eV. A mode's diffusivity sums its couplings to the others by the heat flux, and we gave that sum's delta function a Gaussian's standard deviation of 2.2 meV, which is four spacings of the lower half of the modes. The modes have Bose–Einstein statistics, and the structure is frozen at every temperature. Anharmonicity, the long free paths of sound waves, any electrons' heat and a film's interfaces are left out.", "known_error": "It failed its check, and can read far too low. For 17 films of silicon nitride, silicon and carbon at room temperature, it gave a median 0.7 of the measured value, and 0.4 to 1.0 for eight in ten. It told them apart no better than one constant does. Hydrogenated silicon came out at a third of the measured value, and a bulk diamond-like carbon at under a tenth. Three carbon films read 0.8 to 1.5 at room temperature, and 0.4 to 0.9 at 100 K.", "cautions": ["Some of these results are doubtful; see the notes after them."], "at_300_k_w_per_m_k": 1.46, "along_x_y_and_z_at_300_k_w_per_m_k": [1.33, 1.45, 1.58], "by_temperature_w_per_m_k": {"100 K": 0.408, "150 K": 0.721, "200 K": 1.01, "250 K": 1.26, "300 K": 1.46, "400 K": 1.73, "500 K": 1.9, "600 K": 2.01}, "notes_on_the_results": {"cautions": ["In this cell, halving or doubling the Gaussian changes the value at 100 K by 17%."]}}, "notes_on_the_results": {"remarks": ["The cells that count have small voids, as 2% of their volume lies over 2.5 Å from any atom."]}, "run_times": ["r²SCAN+rVV10 relaxation, perturbation theory and Allen–Feldman sums in our DFT code (100 atoms): 336 s on 16 vCPUs (AMD EPYC)."]}